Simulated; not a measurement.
{"subject": "Segregation of As in place of Si to the coincidence interface of C54 TiSi2(001) with bcc Ta(110)", "series": ["Guests in place of Si at the coincidence interface of C54 TiSi2(001) with bcc Ta(110), in which the guest changes", "As in place of Si at the interfaces of TiSi2 (C54), in which the other material or the faces that meet changes"], "method": "Plane-wave PAW r²SCAN, at a cutoff of 390 eV, with no spin–orbit coupling, zero-point energy or entropy. The periodic cell has 168 sites and one guest for every 1.18 nm² of the interface, 8.2 Å from its images. Its size is fixed, and its second interface, whose atoms are held, is 13.0 Å away across the TiSi2. The learned potential PET-MAD proposed forms at the interface from 108 starts. r²SCAN relaxed 7 of those forms, mostly the likeliest to be lowest. The perfect crystal, in a cell of 96 sites, was searched likewise. Throughout, the perfect crystal included, the guest replaces one Si atom. It may prefer another sort of site, which isn't compared here. A guest beside a vacancy wasn't tried, and a large one may lie lower there. Nor was it tried on the sites of the Ta or inside that, where it may lie lower. Relaxations ran to 0.015 eV/Å, looser than the program's default, on 3 k-points with a Gaussian smearing of 0.25 eV. Each energy is a single point on 22 k-points, at a smearing of 0.15 eV, with a search for lower electronic states, extrapolated to no smearing. In those the program solves a few k-points and interpolates to the rest, which isn't its default, and the search's trials take a coarser mesh. The other cells' meshes are about as dense. The other methods are such single points on r²SCAN's lowest structures, scaled to their own volume of TiSi2: PBEsol (330 eV, lengths × 0.996) and RPBE (330 eV, lengths × 1.0114). Neighbours are an element's atoms up to 1.25 times as far as its nearest. A segregation energy is a form's energy less that of the guest's lowest form in the perfect crystal, so a negative one means that the interface binds it. Whether the guest would dissolve or precipitate isn't tested.", "known_errors": "In our tests on 6 cases at interfaces, twice the area moved the lowest segregation energy by 0.04 eV on average (8% of the mean size, and at most 0.11 eV), and the change in the work of separation by 0.07 eV on average (8% of the mean size, and at most 0.18 eV). Harder searches on other potentials found a form over 0.05 eV lower, in the bulk or at the interface, in none of 20 random cases, and on the faces in 4 of 20. None of those tests had a compound wire or SiO2. ", "lab_check": "Too few measurements could be compared to pass or fail our segregation energies at interfaces. Against the only one, a loosely measured enthalpy at Al's interface with Al₂O₃, r²SCAN bound the guest too weakly, by 57% of the measured size.", "clean_interface": {"method": "r²SCAN", "surface_cells_of_wire_and_partner": [6, 15], "angle_between_their_shortest_lattice_vectors_deg": 10.7, "wire_strain_percent": 0, "partner_principal_strains_percent": [1.6, 0.2], "wire_thickness_A": 13.0, "partner_thickness_A": 9.3, "wire_atoms_in_a_full_layer": 18, "wire_atoms_added_at_the_interface": 0, "wires_outer_layers": [{"atoms": 18, "spacing_from_the_partners_first_layer_A": 2.25}], "pairs_across_the_interface": {"Si-Ta": {"shortest_A": 2.52, "within_3.37_A": {"pairs_per_nm2": 28.8, "mean_A": 2.77}}, "Ti-Ta": {"shortest_A": 2.63, "within_3.96_A": {"pairs_per_nm2": 22.9, "mean_A": 3.26}}}, "work_of_separation_J_m2": 3.99, "work_of_adhesion_against_a_perfect_face_J_m2": 3.99, "work_of_parting_one_layer_within_the_wire_J_m2": 2.99, "found_by": "learned potentials' searches over translations and the number of the wire's formula units, with the lowest forms relaxed in r²SCAN. The orientation and termination were chosen, and the interface was kept sharp."}, "in_the_perfect_crystal": [{"form": "in place of Si", "r²SCAN": {"site_without_the_guest": {"neighbours": "5 Si at a mean 2.66 Å and 5 Ti at a mean 2.67 Å", "Voronoi_volume_A3": 13.9}, "guest_to_neighbours_A": {"Ti": [2.54, 2.54, 2.72, 2.72, 2.78], "Si": [2.6, 2.6, 2.72, 2.88, 2.88, 3.21, 3.21, 3.22, 3.22]}, "guest_Voronoi_volume_A3": 14.4, "largest_move_of_the_host_A": 0.09, "guest_Bader_charge_e": -0.95}}], "at_the_interface": [{"form": "in place of Si, 1.0 Å from the plane (the roomiest site)", "such_places_per_nm2": 0.85, "r²SCAN": {"site_without_the_guest": {"neighbours": "3 Ta at a mean 2.74 Å, 4 Ti at a mean 2.79 Å and 6 Si at a mean 3.12 Å", "Voronoi_volume_A3": 16.3}, "guest_to_neighbours_A": {"Ta": [2.62, 2.66, 2.81], "Ti": [2.62, 2.66, 2.66, 3.19], "Si": [3.03, 3.11, 3.22, 3.33, 3.4, 3.44, 3.45]}, "guest_Voronoi_volume_A3": 17.0, "largest_move_of_the_host_A": 0.19, "guest_Bader_charge_e": -1.17, "segregation_energy_eV": -0.36}}, {"form": "in place of Si, 3.2 Å from the plane", "such_places_per_nm2": 0.85, "r²SCAN": {"site_without_the_guest": {"neighbours": "5 Ti at a mean 2.66 Å and 5 Si at a mean 2.73 Å", "Voronoi_volume_A3": 14.5}, "guest_to_neighbours_A": {"Ti": [2.53, 2.58, 2.65, 2.72, 2.73], "Si": [2.6, 2.7, 2.89, 2.95, 3.01, 3.21]}, "guest_Voronoi_volume_A3": 15.1, "largest_move_of_the_host_A": 0.15, "guest_Bader_charge_e": -1.0, "segregation_energy_eV": -0.25}}, {"form": "in place of Si, 0.8 Å from the plane", "such_places_per_nm2": 0.85, "r²SCAN": {"site_without_the_guest": {"neighbours": "4 Si at a mean 2.86 Å, 4 Ta at a mean 2.82 Å and 3 Ti at a mean 2.63 Å", "Voronoi_volume_A3": 15.4}, "guest_to_neighbours_A": {"Ta": [2.55, 2.71, 2.86, 3.06], "Ti": [2.56, 2.65, 2.72], "Si": [2.58, 3.09, 3.15]}, "guest_Voronoi_volume_A3": 16.2, "largest_move_of_the_host_A": 0.22, "guest_Bader_charge_e": -1.16, "segregation_energy_eV": -0.14}}, {"form": "in place of Si, 0.8 Å from the plane", "such_places_per_nm2": 0.85, "r²SCAN": {"site_without_the_guest": {"neighbours": "4 Si at a mean 2.73 Å, 3 Ta at a mean 2.64 Å and 2 Ti at a mean 2.75 Å", "Voronoi_volume_A3": 15.7}, "guest_to_neighbours_A": {"Si": [2.55, 2.73, 3.12, 3.14], "Ti": [2.61, 2.75], "Ta": [2.62, 2.64, 2.69]}, "guest_Voronoi_volume_A3": 16.5, "largest_move_of_the_host_A": 0.2, "guest_Bader_charge_e": -1.06, "segregation_energy_eV": -0.09}}, {"form": "in place of Si, 3.2 Å from the plane", "such_places_per_nm2": 0.85, "r²SCAN": {"site_without_the_guest": {"neighbours": "6 Si at a mean 2.79 Å and 5 Ti at a mean 2.68 Å", "Voronoi_volume_A3": 14.7}, "guest_to_neighbours_A": {"Ti": [2.56, 2.63, 2.7, 2.71, 2.73], "Si": [2.61, 2.73, 2.77, 2.94, 2.96, 3.19]}, "guest_Voronoi_volume_A3": 15.3, "largest_move_of_the_host_A": 0.14, "guest_Bader_charge_e": -0.94, "segregation_energy_eV": -0.09}}, {"form": "in place of Si, 1.1 Å from the plane", "such_places_per_nm2": 0.85, "r²SCAN": {"site_without_the_guest": {"neighbours": "4 Si at a mean 2.74 Å, 4 Ti at a mean 2.67 Å and 3 Ta at a mean 2.83 Å", "Voronoi_volume_A3": 14.6}, "guest_to_neighbours_A": {"Ti": [2.62, 2.62, 2.66, 2.75], "Ta": [2.62, 2.67], "Si": [2.66, 2.74, 2.97, 3.0, 3.28]}, "guest_Voronoi_volume_A3": 15.2, "largest_move_of_the_host_A": 0.14, "guest_Bader_charge_e": -1.14, "segregation_energy_eV": -0.06}}, {"form": "in place of Si, 1.6 Å from the plane (the tightest site)", "such_places_per_nm2": 0.85, "r²SCAN": {"site_without_the_guest": {"neighbours": "5 Si at a mean 2.56 Å, 4 Ti at a mean 2.69 Å and 1 Ta at a mean 2.52 Å", "Voronoi_volume_A3": 12.9}, "guest_to_neighbours_A": {"Ti": [2.43, 2.63, 2.72, 2.85], "Si": [2.45, 2.65, 2.67, 2.68, 3.03], "Ta": [2.52]}, "guest_Voronoi_volume_A3": 13.9, "largest_move_of_the_host_A": 0.3, "guest_Bader_charge_e": -1.08, "segregation_energy_eV": 0.32}}], "lowest_form": {"segregation_energy_eV": {"r²SCAN": -0.36, "PBEsol": -0.23, "RPBE": -0.32}, "agreement": "The methods agree on the sign. In r²SCAN, PBEsol and RPBE the interface binds the guest. They span 0.13 eV, or 36% of the largest."}, "cohesion": {"method": "The cell is parted between its two materials by 13 Å of vacuum, with a dipole correction, and relaxed. The change in the work of separation is the guest's energy on the faces less that in its lowest form at the interface (Rice and Wang's measure), so a positive one strengthens it and a negative one embrittles it. This is ideal brittle parting, with no plasticity, and it matters only as far as the guest gathers there. r²SCAN relaxed 7 of the potential's forms on the faces. The two materials stay joined at the cell's second interface.", "lab_check": "This sort missed its lab check, of the sign of a guest's effect on adhesion. With the guest in the lowest form that counted on either face, r²SCAN (in some cases r²SCAN+rVV10) had the right sign in 12 of 13 cases where it lowers a measured adhesion, and in 6 of 11 where it raises one (3 of 11 before we found values on oxides' faces unsound, and stopped counting them). With the guest kept on the wire's face those were 9 of 13 and 9 of 11. Most of the measurements are loose, and a bare face can be far more reactive than a real one.", "with_the_guest_on_the_face_of_the_wire": {"form": "in place of Si, 0.4 Å beyond the outermost plane of the face of TiSi2", "r²SCAN": {"site_without_the_guest": {"neighbours": "1 Si at a mean 2.33 Å and 4 Ti at a mean 2.63 Å"}, "guest_off_that_site_A": 0.62, "guest_to_neighbours_A": {"Si": [2.33], "Ti": [2.52, 2.64, 2.65, 3.03]}, "largest_move_of_the_host_A": 0.43, "guest_Bader_charge_e": -1.25, "change_in_work_function_eV": 0.0, "segregation_energy_eV": -1.03}, "change_in_work_of_separation_eV_per_guest": {"r²SCAN": -0.67, "PBEsol": -0.53, "RPBE": -0.65}, "at_this_coverage": {"r²SCAN": {"J_m2": -0.09, "percent_of_the_clean_work": -2.3}}, "agreement": "The methods agree on the sign. In r²SCAN, PBEsol and RPBE it lowers the work of this parting, which isn't the easiest. They span 0.14 eV, or 21% of the largest."}, "with_the_guest_on_the_face_of_the_other_material": {"form": "1.7 Å beyond the outermost plane of the face of Ta, with one Si site left empty on the other face", "r²SCAN": {"site_without_the_guest": {"neighbours": "3 Si at a mean 2.68 Å and 4 Ti at a mean 2.77 Å"}, "guest_to_neighbours_A": {"Ta": [2.52, 2.52, 2.9, 2.92]}, "largest_move_of_the_host_A": 0.43, "guest_Bader_charge_e": -1.03, "change_in_work_function_eV": 0.07, "segregation_energy_eV": -1.28}, "change_in_work_of_separation_eV_per_guest": {"r²SCAN": -0.92, "PBEsol": -0.28, "RPBE": -0.87}, "at_this_coverage": {"r²SCAN": {"J_m2": -0.12, "percent_of_the_clean_work": -3.1}}, "agreement": "The methods agree on the sign. In r²SCAN, PBEsol and RPBE it lowers the work of separation of the interface. They span 0.64 eV, or 70% of the largest."}, "notes_on_the_results": {"doubts": ["The clean TiSi2 parts more easily within itself, so this isn't where the joint would break, and its own atoms may also gain by staying on the other face."]}}, "structure": {"about": "The lowest form at the interface, relaxed in r²SCAN, in Å, from the guest outwards. The interface is normal to z.", "cell": [[7.115, 4.132, 0.0], [-7.2, 12.397, 0.0], [-0.696, -0.147, 22.299]], "atoms": "As 0.00 0.00 0.00; Ta 0.26 1.63 2.04; Ti 0.78 -0.47 -2.46; Ti 1.23 -2.33 -0.34; Ti 1.98 1.74 -0.29; Ta -1.01 -1.45 1.99; Ta 1.85 -0.78 1.97; Si -1.53 0.96 -2.43; Si -0.19 3.10 -0.13; Ti -2.66 1.75 -0.26; Si -3.12 -0.75 0.17; Si 3.28 -0.47 -0.35; Si 0.76 2.25 -2.44; Si -1.36 -3.16 0.03; Si -1.61 -2.08 -2.24; Ta -2.60 0.94 2.26; Si 3.17 0.91 -2.41; Si 0.69 -3.23 -2.57; Si 3.00 -1.98 -2.37; Ta 0.36 -3.85 2.03; Ta 3.20 2.05 2.18; Ta -0.39 0.12 4.38; Ti -3.82 -0.55 -2.42; Ti -1.63 3.63 -2.37; Si 0.79 0.88 -4.57; Ta -1.21 4.08 2.07; Ti -1.59 -0.57 -4.47; Si 1.89 4.40 -0.64; Si 0.74 -1.92 -4.61; Ta 1.07 -2.32 4.36; Ta 3.20 -3.25 2.26; Ta 2.44 0.66 4.42; Ti 4.26 -2.79 -0.24; Ta 4.68 -0.39 2.00; Si -4.02 2.23 -2.35; Si 2.35 -4.60 0.26; Ta 1.68 4.59 1.88; Si -2.82 4.44 -0.09; Si -1.66 2.22 -4.54; Ta -1.86 2.59 4.42; Ta 1.00 3.13 4.37; Ti -1.72 -4.72 -2.24; Ti 3.12 -0.55 -4.51; Si -0.46 -5.49 -0.02; Ta -3.28 -0.46 4.44; Ta -1.77 -2.92 4.37; Si 0.71 5.03 -2.55; Ti -0.47 5.66 -0.37; Ta -4.00 3.53 2.04; Si -1.55 -3.32 -4.46; Si -5.21 2.70 -0.09; Ti 0.74 3.61 -4.58; Si 3.10 2.21 -4.53; Ti 2.97 -4.64 -2.41; Si -3.96 0.87 -4.50; Ta 3.97 -1.75 4.42; Si 3.16 -3.27 -4.58; Si 0.63 -6.08 -2.32; Ti 0.77 -4.70 -4.56; Ta -4.73 1.99 4.38; Si -0.40 -1.21 -6.71; Si -4.02 4.99 -2.39; Si 5.48 -3.31 -2.42; Ti -0.43 1.54 -6.70; Ta -1.07 -1.39 6.67; Ta 0.31 1.66 6.69; Ta 1.80 -6.28 2.27; Si 1.92 0.09 -6.66; Si -1.63 4.94 -4.61; Ta -0.34 -5.38 4.40; Ta 1.78 -0.78 6.70; Si -1.63 6.30 -2.58; Ta 2.52 -4.84 4.41; Ta 6.10 -2.80 2.08; Ti -4.03 3.60 -4.53; Si 4.42 -5.48 -0.65; Ta -0.46 5.60 4.37; Si -2.82 0.12 -6.58; Ta -2.59 1.06 6.69; Ti 1.86 -7.03 -0.27; Ta -2.59 6.61 1.86; Si 5.46 -1.94 -4.51; Ta -3.28 5.05 4.35; Ta 0.30 7.13 2.07; Ti 1.95 -2.63 -6.73; Si 1.99 2.93 -6.63; Ti -2.79 -2.62 -6.62; Ta 0.34 -3.84 6.67; Si 6.50 -4.13 -0.13; Ti -6.41 3.59 -2.36; Ta 3.15 2.18 6.75; Si -2.80 2.95 -6.65; Si -0.46 -4.01 -6.70; Si 0.67 6.39 -4.58; Ta -1.18 4.11 6.66; Si -0.48 4.29 -6.74; Si 4.36 -1.23 -6.63; Ta 3.25 -3.26 6.64; Ta 5.34 -4.31 4.36; Ta 4.64 -0.27 6.69; Si 3.10 -6.06 -4.56; Ta 1.70 4.65 6.73; Ti -5.18 1.52 -6.63; Ti 5.51 -4.66 -4.60; Ta -4.03 3.50 6.71; Si 0.80 -7.40 -4.51; Ta -6.15 4.46 4.42; Si 2.00 -5.33 -6.72; Si -0.50 0.11 -8.86; Si 4.28 -4.02 -6.73; Ta -0.35 0.21 8.95; Ti 1.86 1.54 -8.71; Si 1.97 -1.22 -8.85; Ti -2.73 1.51 -8.69; Ti -2.85 5.68 -6.71; Si -2.77 -1.21 -8.74; Ti -0.43 -2.63 -8.89; Si -0.37 2.94 -8.87; Ta 1.10 -2.31 9.02; Ta 1.75 -6.42 6.64; Ta 6.05 -2.78 6.71; Ta -1.92 2.53 8.94; Si -5.26 4.30 -6.63; Ti -0.42 -6.74 -6.68; Ta 2.53 0.72 9.20; Ta -1.68 -2.90 9.00; Ta -3.20 -0.51 9.08; Ta 0.93 3.25 9.07; Ta -2.57 6.57 6.65; Si 4.34 0.12 -8.70; Ta 0.25 7.11 6.67; Si -0.45 7.06 -6.73; Si 1.90 4.26 -8.75; Si 1.92 -4.01 -8.93; Ta 3.94 -1.87 9.00; Ti 4.32 -2.59 -8.83; Ta 2.47 -4.83 8.61; Si -2.84 4.28 -8.84; Si -0.34 -5.37 -8.84; Ta -0.34 -5.29 9.07; Si -5.20 2.93 -8.70; Ta -4.80 2.01 9.20; Ti -0.44 5.68 -8.91; Ta -0.58 5.64 8.99; Ta -3.36 5.05 9.02; Ti 0.69 -0.70 -10.95; Si 3.11 0.80 -10.60; Si 0.15 1.81 11.10; Si 4.41 -5.34 -8.92; Ti 2.01 -6.76 -8.83; Ta 5.28 -4.37 9.06; Si -1.91 -1.93 -11.05; Si -2.41 0.93 11.10; Si -3.96 2.24 -10.60; Ti -3.99 -0.55 -10.84; Si 3.15 -1.84 -11.07; Si 0.07 -3.55 11.11; Ti -1.56 3.74 -10.95; Si 6.67 -3.97 -8.85; Ta -6.20 4.60 9.00; Ti -1.63 -4.58 -10.92; Si 1.05 4.98 -11.06; Ti 3.17 -4.68 -11.07; Si 0.86 -6.22 -10.99; Si 5.49 -3.14 -11.00; Si -4.01 4.88 -11.06; Si -2.32 6.29 11.10; Ti -6.35 3.48 -10.92"}, "run_times": ["relaxations with the learned potential PET-MAD, which propose the guest's sites, 3 runs (96 to 168 atoms): 63 to 453 s each on 16 vCPUs (AMD EPYC).", "r²SCAN relaxation, 20 runs (96 to 168 atoms): 55 to 1,692 s each on 8 vCPUs (AMD EPYC, AMD EPYC 9755, Intel Xeon).", "r²SCAN single point, with a search for lower electronic states, in the DFT code, 2 runs (96 atoms): 269 to 425 s each on 8 vCPUs (AMD EPYC).", "PBEsol stresses of the perfect crystal, for its lattice, in the DFT code (6 atoms): 76 s on 16 vCPUs (AMD EPYC).", "PBEsol single point, with a search for lower electronic states, in the DFT code, 2 runs (96 atoms): 134 to 212 s each on 8 vCPUs (AMD EPYC).", "RPBE stresses of the perfect crystal, for its lattice, in the DFT code (6 atoms): 59 s on 16 vCPUs (AMD EPYC).", "RPBE single point, with a search for lower electronic states, in the DFT code, 2 runs (96 atoms): 117 to 183 s each on 8 vCPUs (AMD EPYC).", "r²SCAN single point, with a search for lower electronic states, in the DFT code, 8 runs (168 atoms): 677 to 1,630 s each on 16 vCPUs (AMD EPYC, Intel Xeon).", "PBEsol single point, with a search for lower electronic states, in the DFT code, 2 runs (168 atoms): 375 to 464 s each on 16 vCPUs (Intel Xeon).", "RPBE single point, with a search for lower electronic states, in the DFT code, 2 runs (168 atoms): 544 to 876 s each on 16 vCPUs (AMD EPYC, Intel Xeon).", "r²SCAN single point, with a search for lower electronic states, in the DFT code, in which at least one calculation stopped for want of memory (168 atoms): 5,669 s on 16 vCPUs (Intel Xeon Platinum 8488C).", "r²SCAN single point, with a search for lower electronic states, in the DFT code (168 atoms): 2,733 s on 32 vCPUs (Intel Xeon).", "r²SCAN single point, with a search for lower electronic states, in the DFT code, 2 runs (168 atoms): 82 to 119 s each on one H100.", "PBEsol single point, with a search for lower electronic states, in the DFT code, 3 runs (168 atoms): 28 to 33 s each on one H100.", "RPBE single point, with a search for lower electronic states, in the DFT code, 3 runs (168 atoms): 30 to 32 s each on one H100."]}